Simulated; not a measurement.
{"formula": "Hg2SiTe4", "space_group": "I-42m", "property": "refractive index and optical absorption", "method": {"name": "r²SCAN+rVV10 by independent particles, moved to HSE06's gap, without excitons, local fields, phonons or spin–orbit coupling", "program": "dft", "known_error": "In our tests on 54 crystals with direct gaps over 1.2 eV, it missed the refractive index measured below the gap by 3% on average, while Abbe numbers were about a quarter too high, and absorption near the edge was often only half the measured."}, "notes": ["If p, d or f levels of Hg and Te form a band edge, spin–orbit coupling mixes them, which can shrink the spread between polarisations.", "The onsets share the error of HSE06's gap. In our tests on 150 semiconductors to which it gave 1 to 4 eV, HSE06 missed the measured gap by 0.3 eV on average, and was up to about 1 eV too narrow in ionic ones.", "The remaining notes are on the crystal's structure and ground state.", "Without spin–orbit coupling, a narrow gap in r²SCAN+rVV10 of a compound of Sb, Te, Hg or Tl can be too wide as well as too narrow.", "With spin–orbit coupling a gap in r²SCAN+rVV10 is usually too narrow, so it needn't be nearer the real one than the gap without."], "caution": "Some of these results are doubtful; see the notes after them.", "structure": {"cell": {"a": 6.432, "c": 11.351}, "sites": [["Hg", "4d", 0, 0.5, 0.25], ["Si", "2a", 0, 0, 0], ["Te", "8i", 0.2467, 0.2467, 0.1019]], "relaxed_in": "r²SCAN+rVV10", "starting_structure": "a calculated one from the Open Quantum Materials Database"}, "values": {"refractive_index_at_long_wavelengths": 3.12, "electronic_permittivity": 9.76, "refractive_index_at_589_nm": 3.8, "refractive_index_at_589_nm_by_polarisation": {"across c": 3.77, "along c": 3.85}, "birefringence_at_long_wavelengths": 0.05, "birefringence_at_589_nm": 0.08, "abbe_number": null, "onset_of_direct_absorption_at_1_per_μm_eV": 1.5, "onset_above_band_gap_eV": 0.04, "onset_of_direct_absorption_at_10_per_μm_eV": 2.2, "direct_absorption_at_589_nm_per_μm": 8.4, "efficiency_of_an_ideal_solar_cell_0.5_μm_thick_by_direct_absorption_percent": 30.6}, "ground_state": {"method": "r²SCAN+rVV10", "program": "dft", "energy_above_hull_meV_per_atom": 18, "magnetic_order": "none"}, "notes_on_the_results": {"notes": ["Every transition is moved up by 0.40 eV, which makes the least direct gap 1.46 eV, as in HSE06. That is also its band gap.", "The transition across r²SCAN+rVV10's least direct gap, at Γ, is allowed: its Kane energy 2|p|²/m is 7.38 eV, as a mean over polarisations (11 across c and 0.00 along c). That is summed over the 2 transitions within about 0.03 eV of the lowest.", "Some polarisation reaches 1 per μm at 1.48 eV, and at 1.69 eV all of them do, a spread of 0.21 eV. By axis, it is first reached at 1.48 eV across c and 1.69 eV along c.", "Up to 8 eV, the mean ε₂, smoothed by 0.1 eV, has peaks of 13 at 2.8 eV, 15 at 3.9 eV and 10 at 5.6 eV.", "Light of 589 nm lies above the direct gap, so the index there is the real part of a complex one, which we haven't tested and which can change fast with the wavelength. The mean index rises by 0.5884 from 656 to 486 nm, for an Abbe number of 4.8, which doesn't count, since the crystal absorbs at or near those wavelengths.", "Sunlight (AM1.5G) offers 30.3 mA/cm² above the band gap of 1.46 eV, of which a film 500 nm thick on a mirror, with no reflection at its front, absorbs 28.5. With only the radiative loss of a perfect absorber with that gap, a film's efficiency would be 30.6%.", "Spin–orbit coupling, which is left out, narrows the least direct gap by 0.30 eV, and may move the onsets by as much. The absorption at 589 nm could then be much stronger. A solar cell's efficiency could be far from this one.", "The remaining notes are on the crystal's structure and ground state.", "The crystal lies 18 meV per atom above another structure of this formula, one built by analogy with a form of Hg₂GeSe₄, in space group I-4."]}, "run_times": {"this_property": ["HSE06 single point with band energies (7 atoms, 75 k-points, bands at 6 k-points): 25 s on 16 vCPUs (Intel Xeon).", "r²SCAN+rVV10 single point with independent-particle optics (7 atoms, 75 k-points, 95 bands, k·p interpolation between the k-points): 47 s on 4 vCPUs (Intel Xeon).", "r²SCAN+rVV10 single point with independent-particle optics (7 atoms, 75 k-points, 1 k-point for the optics, 13 empty bands): 38 s on 4 vCPUs (Intel Xeon).", "Together these used 12 vCPU-minutes."]}}